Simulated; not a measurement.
{"formula": "KV(CO3)2", "space_group": "P-1", "property": "effective masses", "method": {"name": "r²SCAN+U without spin–orbit coupling or phonons, as the bare bands' conductivity masses, averaged over each edge's carriers at 300 K", "program": "The DFT code and BoltzTraP2 26.3.1"}, "notes": ["A carrier's mass is the harmonic mean over directions.", "The distance to the next band is the least at one k-point, among the states within 0.1 eV of the edge.", "The moments are held in their order, which a real crystal may have lost at 300 K. Another order, even of nearly the same energy, can halve or double a heavy mass.", "Values are capped at 50 mₑ. A heavier mass is only rough, and the interpolation's noise can make it far too light.", "These masses can depend strongly on the U, and with the same U two codes differed by a quarter in one of our tests. Real carriers in such a crystal may hop as small polarons, which are left out.", "The remaining notes are on the crystal's structure and ground state.", "In our tests on oxides, the gap in r²SCAN with a U missed measured ones by 0.5 eV on average, and was about as often too wide as too narrow.", "r²SCAN+U can choose the wrong magnetic order, or give one to a crystal that really has none.", "With a U, an order of the d orbitals can distort a crystal far more than it really does."], "caution": "Some of these results are doubtful; see the notes after them.", "values": {"electron_mass_mₑ": 5.8, "electron_masses_by_direction_mₑ": {"at 3° from a": 2.2, "at 13° from the normal to the ac plane": 14, "normal to the ab plane": "over 50"}, "electron_density_of_states_mass_mₑ": 7.6, "effective_density_of_conduction_states_at_300_K_per_cm3": 5.2e+20, "distance_to_the_next_conduction_band_of_its_spin_eV": 1.19, "hole_mass_mₑ": 22, "hole_masses_by_direction_mₑ": {"at 3° from [1−10]": 10, "at 4° from [110]": 27, "at 2° from the normal to the ab plane": "over 50"}, "hole_density_of_states_mass_mₑ": 21, "effective_density_of_valence_states_at_300_K_per_cm3": 2.5e+21, "distance_to_the_next_valence_band_of_its_spin_eV": 0.02}, "structure": {"cell": {"a": 4.811, "b": 4.886, "c": 6.512, "alpha": 91.5, "beta": 109.87, "gamma": 119.31}, "sites": [["K", "1a", 0, 0, 0], ["V", "1g", 0, 0.5, 0.5], ["C", "2i", 0.457, 0.2253, 0.6887], ["O", "2i", 0.226, 0.2861, 0.6876], ["O", "2i", 0.2489, 0.5431, 0.3057], ["O", "2i", 0.4116, 0.9477, 0.7017]], "relaxed_in": "r²SCAN+U (U = 1 eV on V)", "starting_structure": "a guess, made by putting other elements into another crystal's structure, and relaxing or resizing it with learned potentials"}, "ground_state": {"method": "r²SCAN+U", "program": "dft", "energy_above_hull_meV_per_atom": 0, "magnetic_order": "antiferromagnetic"}, "notes_on_the_results": {"notes": ["Electrons: 2.25 mₑ at 3° from a, 13.6 at 13° from the normal to the ac plane and 300 normal to the ab plane, with a harmonic mean of 5.76. Their density-of-states mass, with all bands and valleys, is 7.59 mₑ. At the edge's own wavevector, the next band of its spin lies 1.19 eV higher. Among the states within 0.1 eV of the edge, that vertical distance is no smaller.", "Holes: 10.0 mₑ at 3° from [1−10], 27.2 at 4° from [110] and 560 at 2° from the normal to the ab plane, with a harmonic mean of 21.7. Their density-of-states mass, with all bands and valleys, is 21.5 mₑ. At the edge's own wavevector, the next band of its spin lies 0.15 eV lower. Among the states within 0.1 eV of the edge, that vertical distance falls to about 0.02 eV.", "The gap of these bands, 1.59 eV, is well under HSE06's, 3.22, but HSE06 can overstate the gaps of such compounds, so either may be the nearer.", "The magnetic cell is twice as large as the crystal's primitive cell. That folds the bands, so the next band can be the same one, brought from another wavevector.", "The remaining notes are on the crystal's structure and ground state.", "The crystal's relaxation began in space group R-3 with 10 atoms in the primitive cell, and didn't keep that symmetry."], "on_the_method": {"known_error": "We have no test on magnets or on bands as narrow as its electrons' and holes', whose masses depend strongly on the functional and the U, and whose real carriers often hop as small polarons."}}, "run_times": {"this_property": ["r²SCAN+U single point with band energies, 5 runs (20 atoms, 168 k-points, spin-polarised): from 22 s (bands at 1 k-point) to 51 s (bands at 320 k-points) on 16 vCPUs (Intel Xeon), summing to 2.8 min.", "BoltzTraP2, band interpolation and Boltzmann transport (20 atoms, 6 bands, 388 irreducible k-points): 3 s on 4 vCPUs (AMD EPYC).", "Together these used 45 vCPU-minutes."]}}